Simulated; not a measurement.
{"film": "amorphous In–Ga–Zn oxide (In:Ga:Zn = 3:1:1)", "defect": "an oxygen vacancy", "series": "Oxygen vacancies in amorphous In–Ga–Zn oxide (In:Ga:Zn = 3:1:1), from site to site", "method": "Plane-wave PAW DFT in our DFT code, at the one k-point (¼, ¼, ¼) and at the film's own fixed lattice. r²SCAN found the structures, with the middle of a smooth cutoff at 330 eV in the searches and then at 540 eV. HSE06, DD-PBE0 and HISS are single points at those structures, at 510 eV. DD-PBE0 has 1/ε∞ = 0.26 of exact exchange, by the film's calculated ε∞, and HISS is a double range-separated hybrid. An even number of electrons was relaxed without spin, and then tested for a lower magnetic state in r²SCAN, but in the hybrids only at saddles with a narrow gap. \"HSE06, relaxed\" is no single point, but has each structure converged again in HSE06. At each charge DFT relaxed starting structures about the site, and for a full shell that stayed there a learned potential proposed more. The lowest form at the site was taken, which needn't be the lowest in the cell. Where hops were searched, it then settled, step by step, into any lower minimum that it reaches with its electrons kept, either over less than 0.2 eV or, if that minimum is no hop away, by a way no higher than its lowest hop. Values are for the settled form unless they say otherwise. A vacancy lies at that O site of the perfect film which is left over when all O are matched to those by the least movement, so it can move while trapped electrons stay on some of the same metals. An ionised one often settles at another site, and its main level then includes that move. Annealing, which wasn't done, would let an ionised one find lower sites and the glass close up further about it, and so raise its levels. A formation energy has the Fermi level at the conduction edge, counts O from ½O₂ and H from ½H₂ at rest, and has Kumagai and Oba's correction for a charge's images. A level (q/q′) is the Fermi level at which those charges tie. Levels are counted from the same method's conduction edge in the perfect cell, with its atoms at rest, so a negative one is in the gap and a positive one in the band. That edge is at Γ, from a 2×2×2 mesh. Electrons that spread over more than a quarter of the atoms are the band's, and give no value. Atoms' shares and charges, lengths and harmonic wavenumbers are r²SCAN's. A free energy adds the ideal gas and three modes for each atom that comes or goes, and no other change in the film's vibrations or edges. To see whether the glass itself had relaxed, each full shell's form was undone, with any missing O put back in the best of up to 25 holes. A form one hop away wasn't, and may include such a gain. It's the end of one of the lowest few hops, and others may end lower. In, Ga and Zn count as bonded to O within 2.65, 2.35 and 2.5 Å, and to H within 2.45, 2.2 and 2.25. A bond to O is broken or made if it passes that by 0.15 Å on both sides. Coordinates are in Å from the O, the vacant site, the H or the middle of two H.", "film's_making": "The film is modelled by 8 cubic, periodic and stoichiometric cells of 168 atoms, with no surface and no hydrogen of their own. A learned potential cooled each from a melt, at 10 K/ps from 1,900 to 700 K, at no pressure. r²SCAN relaxed the cells to zero pressure, though a cube keeps a shear stress of about 1 GPa, and aged them: it put a vacancy (neutral, and +2) or a proton at each O, or a hydride beside each metal atom, relaxed, undid that and relaxed again, and kept any form that was over 0.04 eV lower with no O–O or metal–metal bond. A wider search can still find lower ones. A sputtered or ALD film isn't made so, and its structure may differ.", "known_errors": "At 34 sites r²SCAN's search was repeated with twice the effort and another seed. Of their 60 forms, 49 kept their energy within 0.05 eV. Seven came out lower, by up to 0.4 eV (about 30% of r²SCAN's gap), and four higher, by up to 0.75. Forms in five compositions were relaxed again in cells eight times as large, in r²SCAN at the lower cutoff and with no new search. Some bare vacancies then gave their electrons to the band, and fell by 0.4 to 1.5 eV (30% of r²SCAN's gap or more), so the small cell can hold forms that a film wouldn't. They were all three neutral ones whose filled level lay within 0.3 eV of the conduction edge, three of 13 from there to 0.7, and seven of nine at +1 within 0.6, but none of 13 deeper forms. With electrons kept at the defect, 39 levels moved by 0.05 eV (root mean square; 4% of that gap), and 81 formation energies by 0.06, but 20 others, in which more than five atoms move over 0.5 Å, by 0.18 (15%). At the same structures, 16 r²SCAN levels differed in VASP by 0.04 eV, and 40 formation energies by 0.07 (root mean squares; 3 and 5% of the gap). From each method's conduction edge, 29 levels lay on average 0.57 eV higher in r²SCAN than in the RPA with G₀W₀'s edge, and 0.40 higher in HSE06 (19 and 14% of G₀W₀'s gap). DD-PBE0's and HISS's differed from the RPA's by 2 and 5% of it (root mean squares), though their gaps are 17% wider. Where the ionised vacancy barely stays at its site, how far it settles depends on the search. ", "lab_check": "We found no measured thermodynamic level or formation energy of this defect in an amorphous film, so those and their trends with composition are unchecked. In crystalline ZnO, each method makes the vacancy deep, with no stable +1 charge, as is observed. Its filled level's depth there was 32% (1.0 eV) less than its absorption peak's energy in HSE06, which misses our bar of 0.8 eV, and 9 to 11% less in DD-PBE0 and HISS. With no bar set, 53 neutral vacancies' filled levels in amorphous InGaZnO₄ were compared with the mean optical depths of states in two sorts of transistor, which were put down to vacancies only by comparison with DFT. On average HSE06's were 17 and 31% too shallow, DD-PBE0's 36 and 13% too deep, and HISS's within 15%. HSE06's gap of amorphous InGaZnO₄ is 21% under measured ones, and DD-PBE0's and HISS's are 8 to 9% over.", "cell": {"atoms": "In42 Ga14 Zn14 O98", "side_Å": 13.04, "film's_density_g/cm³": 6.27}, "site": "cell 6, site 152 (In2Zn2), an O that was chosen at random, apart from its cell's others", "that_O_in_the_perfect_film": {"its_metals_(and_how_many_O_each_has)": "Zn at 1.94 Å (4 O), Zn at 1.96 Å (4 O), In at 2.09 Å (6 O), In at 2.29 Å (5 O)", "Bader_charge_e": -1.28, "electron's_potential_energy_over_the_mean_at_O_eV": 0.02, "atoms_within_3.5_Å_xyz": "O 0.00 0.00 0.00; Zn 0.04 -1.83 0.64; Zn -0.74 1.20 1.37; In 1.33 1.39 -0.82; In -1.31 -0.69 -1.75; O -1.69 -2.10 -0.25; O -0.17 0.88 -2.59; O 0.90 2.38 1.27; O -2.17 2.31 0.76; O -1.55 0.40 2.95; O 1.12 -3.14 -0.46; O 1.96 -1.23 -2.48; O 3.31 0.70 -0.33; O -0.09 -2.42 2.46"}, "cell's_gap_eV": {"r²SCAN": 1.22, "HSE06": 2.29, "DD-PBE0": 3.08, "HISS": 3.23, "HSE06, relaxed": 2.36}, "calculated_static_permittivity_in_the_correction": 13.9, "charges": [{"charge": "+2", "starting_structures": "27, of which 12 went to another place or bonding", "has_settled_at_another_O_site": {"its_metals_(and_how_many_O_each_has)": "Zn at 2.06 Å (4 O), In at 2.12 Å (5 O), In at 2.19 Å (5 O), In at 2.37 Å (6 O)", "Bader_charge_e": -1.29, "electron's_potential_energy_over_the_mean_at_O_eV": 0.27}, "from_the_chosen_site_Å": 2.74, "film's_change": {"furthest_move": "O by 2.43 Å", "move_over_0.5_Å": "8 O, 1 Zn and 1 In", "bonds_broken": "2 In–O, 2 Ga–O and 3 Zn–O", "bonds_made": "4 In–O and 3 Zn–O"}, "atoms_within_3.5_Å_xyz": "O 2.23 0.75 -0.18; O 0.04 -0.82 2.28; In -1.27 -1.87 0.93; In 1.57 0.53 1.86; O -1.64 0.06 -2.01; Zn -1.13 2.45 1.01; O 0.73 2.49 1.28; In 2.26 -0.86 -1.61; O 2.11 -2.19 0.08; O -1.46 -2.63 -0.93; O -0.09 2.72 -1.74; In 1.78 2.74 -0.78; O -3.14 -0.87 0.88; O -2.81 1.84 0.49; In -0.26 1.13 -3.24; O 0.91 -1.98 -2.67", "formation_energy_eV": {"r²SCAN": 2.08, "HSE06": 2.24, "DD-PBE0": 2.95, "HISS": 3.26, "HSE06, relaxed": 2.33}, "of_which_the_images'_correction_in_r²SCAN_eV": 0.43, "formation_energy_at_the_chosen_site,_before_it_settles_eV": {"r²SCAN": 2.84, "HSE06": 2.95, "DD-PBE0": 3.66, "HISS": 3.98, "HSE06, relaxed": 3.04}}, {"charge": "+1", "starting_structures": "5, of which 5 gave electrons to the conduction band", "no_form": "r²SCAN found none here, and the hybrids weren't tried."}, {"charge": "0", "starting_structures": "35, of which 9 gave electrons to the conduction band", "trapped_electrons": {"of_the_highest_filled_level": "Zn with 3 O has 16% (and gains 0.39 e), In with 5 O has 12% (and gains 0.42 e), Zn with 3 O has 12% (and gains 0.32 e)", "closest_of_those_metals": "Zn–Zn at 2.70 Å, against 3.21 in the perfect film"}, "film's_change": {"furthest_move": "Zn by 0.41 Å", "bonds_broken": "1 Ga–O"}, "atoms_within_3.5_Å_xyz": "Zn 0.18 -1.45 0.67; Zn -0.71 1.02 1.29; In 1.24 1.18 -0.67; O -1.61 -1.76 -0.10; O -0.20 0.75 -2.38; In -1.47 -0.82 -1.91; O 0.86 2.34 1.37; O -2.07 2.24 0.66; O 1.10 -2.98 -0.39; O -1.54 0.39 2.94; O 3.28 0.73 -0.24; O -0.06 -2.35 2.42; O 2.00 -1.28 -2.50", "trapped_electrons'_Kohn–Sham_level_eV": {"r²SCAN": -0.41, "HSE06": -0.93, "DD-PBE0": -1.65, "HISS": -1.39, "HSE06, relaxed": -1.01}, "formation_energy_eV": {"r²SCAN": 3.6, "HSE06": 3.3, "DD-PBE0": 3.33, "HISS": 3.65, "HSE06, relaxed": 3.31}}], "level_(+2/0)_from_the_conduction_edge_eV": {"r²SCAN": 0.76, "HSE06": 0.53, "DD-PBE0": 0.19, "HISS": 0.19, "HSE06, relaxed": 0.49}, "stable_charge_at_the_conduction_edge,_before_any_hop": {"r²SCAN": "+2", "HSE06": "+2", "DD-PBE0": "+2", "HISS": "+2", "HSE06, relaxed": "+2"}, "those_methods_agree_on_it": true, "levels_with_every_charge_at_the_chosen_site_eV": {"(+2/0)": {"r²SCAN": 0.38, "HSE06": 0.18, "DD-PBE0": -0.16, "HISS": -0.17, "HSE06, relaxed": 0.13}}, "notes": ["At charge +2, it settled further once its search was pooled with another in this cell.", "At charge +2, the film doesn't go back once the defect is undone, but in r²SCAN stays 0.17 eV over where it began.", "At charge 0, r²SCAN's search found a way under 0.2 eV high on which it gives electrons to the conduction band."], "note_on_the_runs": "A run of rough relaxations has up to four, with the time of all and the steps of the longest.", "run_times": ["rough r²SCAN relaxations of a search, in our DFT code, 35 runs (167 to 168 atoms): 49 to 701 s each on 8 vCPUs (AMD EPYC, Intel Xeon).", "relaxations with a learned potential, and not DFT, 2 runs (167 atoms): 8 s each on one shared H100.", "rough r²SCAN relaxations of a search, in our DFT code, 9 runs (167 to 168 atoms): 113 to 1,512 s each on 4 vCPUs (AMD EPYC, AMD EPYC 9755, Intel Xeon).", "r²SCAN relaxation and single point, in our DFT code, 5 runs (167 to 168 atoms): 227 to 289 s each on 8 vCPUs (AMD EPYC, AMD EPYC 9755, Intel Xeon).", "single points in HSE06, DD-PBE0, HISS, with the search for lower states, in our DFT code (167 atoms): 41 s on one H100.", "HSE06 relaxation and single point, in our DFT code (167 atoms): 30 s on one H100.", "single points in HSE06, DD-PBE0, HISS, with the search for lower states, in our DFT code, 3 runs (167 to 168 atoms): 42 to 53 s each on one H200.", "HSE06 relaxation and single point, in our DFT code, 3 runs (167 to 168 atoms): 21 to 31 s each on one H200.", "the molecule O₂ in each method, in our DFT code (2 atoms): 46 s on one H200.", "r²SCAN force constants by finite differences, in our DFT code (168 atoms): 323 s on 8 vCPUs (AMD EPYC).", "single points in r²SCAN, HSE06, DD-PBE0, HISS, with the search for lower states, in our DFT code (168 atoms): 120 s on one H200.", "single points in HSE06, with the search for lower states, in our DFT code (168 atoms): 41 s on one H200."]}